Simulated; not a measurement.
{"formula": "Pr6RuBr10", "space_group": "P-1", "property": "surface energy and band edges", "of": {"face": "(0 1 0)", "termination": "Br, with Br at 0.91 Å and Pr at 1.44 Å beneath it as cut"}, "method": {"name": "r²SCAN+rVV10 on a slab, with HSE06 for the band edges that are marked so", "program": "our DFT code", "known_error": "Magnets with a gap are untested, and on ten faces of other crystals ionisation energies were on average 0.8 eV too low in r²SCAN and 0.4 eV off in HSE06, and up to 1.7 and 1.1 too low."}, "notes": ["The slab was started in the crystal's magnetic order, and no other was tried at the face.", "The cut breaks 2.8 Pr–Br (3.15 Å) bonds per nm², for the two new faces together.", "The slab's atoms weren't shaken in DFT, so any distortion that orders the orbitals at the face may have been missed. In our tests with a U on six faces whose ions have a choice of orbitals, shaking lowered two surface energies, by 12 and 23%.", "The band edges leave out the 4f levels of Pr, which may really lie in the gap and set the ionisation energy or the affinity.", "The slab is bare and stoichiometric. A learned potential (PET-OMat) chose its cut and starting positions, from which r²SCAN+rVV10 relaxed it, with its middle held. A reconstruction may have been missed.", "The remaining notes are on the crystal's structure and ground state.", "Pr is calculated as trivalent, with its 4f electrons held in the core, so their moment and levels are left out. Its PAW file is pslibrary's, regenerated with an added f projector that was set by agreement with VASP.", "r²SCAN+rVV10 can choose the wrong magnetic order, or give one to a crystal that really has none."], "caution": "The crystal's structure or ground state is in some doubt; see the notes after the results.", "structure": {"cell": {"a": 7.627, "b": 9.436, "c": 9.352, "alpha": 110.23, "beta": 97.63, "gamma": 107.48}, "sites": [["Pr", "2i", 0.0188, 0.6935, 0.8986], ["Pr", "2i", 0.1234, 0.0423, 0.7508], ["Pr", "2i", 0.3873, 0.1553, 0.1992], ["Ru", "1a", 0, 0, 0], ["Br", "2i", 0.0976, 0.3706, 0.8267], ["Br", "2i", 0.1785, 0.7224, 0.6273], ["Br", "2i", 0.2715, 0.0783, 0.462], ["Br", "2i", 0.3831, 0.4813, 0.2856], ["Br", "2i", 0.4472, 0.8223, 0.082]], "relaxed_in": "r²SCAN+rVV10", "starting_structure": "a calculated one from the Materials Project", "slab": {"atoms": 102, "thickness_A": 24.7, "surface_cell": {"a": 9.35, "b": 15.25, "gamma": 97.6}}}, "values": {"surface_energy_J_per_m2": 0.19, "ionisation_energy_eV": 3.99, "electron_affinity_eV": 3.65, "ionisation_energy_hse06_eV": 4.13, "electron_affinity_hse06_eV": 3.47, "gap_at_face_eV": 0.33, "tensile_surface_stress_averaged_over_directions_N_per_m": 0.0, "outer_atoms_move_out_from_slab_middle_A": {"Br": -0.04}}, "ground_state": {"method": "r²SCAN+rVV10", "program": "our DFT code", "energy_above_hull_meV_per_atom": 0, "magnetic_order_without_4f_moments": "antiferromagnetic"}, "notes_on_the_results": {"notes": ["The band edges in HSE06 rest on its gap for the crystal, of 0.66 eV. In our tests on eight semiconductors of Ru or Ir, HSE06's gaps were 0.3 eV wider than measured on average, and r²SCAN's were the nearer in six.", "The remaining notes are on the crystal's structure and ground state.", "In r²SCAN+rVV10, a gap as narrow as this crystal's is often half the real one, or less."]}, "run_times": {"this_property": ["The learned potential PET-OMat, first guess at the structure, which DFT may not use (34 atoms): 14 s on 4 vCPUs (AMD EPYC).", "The learned potential PET-OMat, screening and relaxations of candidate slabs, 5 runs: from 8 s (at most 96 atoms) to 9.0 min (at most 200 atoms, 10 faces) on 16 vCPUs, summing to 17 min.", "Our DFT code, r²SCAN+rVV10 relaxation in a fixed cell, 4 runs (6 k-points, spin-polarised, cell with vacuum): from 2.5 min (68 atoms, 6 steps) to 5.5 min (102 atoms, 4 steps) on 16 vCPUs (AMD EPYC), summing to 14 min.", "Our DFT code, r²SCAN+rVV10 relaxation in a fixed cell, 2 runs (4 k-points, spin-polarised, cell with vacuum): 3.0 min (102 atoms, 6 steps) and 6.9 min (170 atoms, 5 steps) on 32 vCPUs.", "Our DFT code, r²SCAN+rVV10 single point, 11 runs (spin-polarised): from 30 s (34 atoms, 28 k-points) to 2.6 min (102 atoms, 9 k-points, cell with vacuum) on 16 vCPUs (AMD EPYC), summing to 15 min.", "Our DFT code, r²SCAN+rVV10 single point (170 atoms, 4 k-points, spin-polarised, cell with vacuum): 7.4 min on 32 vCPUs (Intel Xeon).", "Our DFT code, r²SCAN+rVV10 single point with band energies, 4 runs (spin-polarised): from 19 s (34 atoms, 8 k-points, bands at 1 k-point) to 8.7 min (102 atoms, 9 k-points, bands at 14 k-points, cell with vacuum) on 16 vCPUs (AMD EPYC), summing to 15 min.", "Our DFT code, r²SCAN+rVV10 single point with band energies (170 atoms, 4 k-points, bands at 14 k-points, spin-polarised, cell with vacuum): 19 min on 32 vCPUs (Intel Xeon).", "Our DFT code, HSE06 single point with band energies, 2 runs (34 atoms, 4 k-points, bands at 1 k-point, spin-polarised): 12 to 13 min each on 32 vCPUs (AMD EPYC).", "Our DFT code, PBEsol+U single point, 4 runs (34 atoms, 4 k-points, spin-polarised): 46 to 54 s each on 4 vCPUs (AMD EPYC), summing to 3.3 min.", "Our DFT code, PBEsol+U search for the lowest filling of the orbitals (34 atoms, 4 k-points, spin-polarised, light settings): 33 s on 4 vCPUs (AMD EPYC).", "Our DFT code, HSE06 single point, 2 runs (68 atoms, 4 k-points, spin-polarised, cell with vacuum): 2.2 to 3.2 h each on 32 vCPUs (Intel Xeon).", "Our DFT code, HSE06 single point, out of memory (102 atoms, 2 k-points, spin-polarised, cell with vacuum): 12 s on 16 vCPUs (AMD EPYC).", "Together these used 224 vCPU-hours.", "These runs were for 3 cuts of its faces together."]}}